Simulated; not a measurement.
{"material": "amorphous Ge₃₀Se₅₂S₁₈", "family": "selector and phase-change alloys", "design": {"base": "Se", "second": "Ge", "second_percent": 30, "third": "S", "third_percent": 18, "fourth": null, "fourth_percent": 0}, "nominal_atomic_percent": {"Ge": 30.0, "S": 18.0, "Se": 52.0}, "method": "One cell of this glass, which learned potentials quenched from the melt and DFT then relaxed. One cell's values scatter about the glass's. The melts were cooled under a load, which was chosen to bring six trial glasses near their measured densities. So fast a quench leaves more disorder than a real glass has, and the composition may really crystallise or unmix. VASP then calculated the cells in r²SCAN+rVV10 at one k-point, without spin. A cell counts as relaxed if no force is over 0.15 eV/Å. A learned potential proposes how the ions follow a strain or a field, and directions in which it slides are pinned. That can leave one cell's modulus a fifth too high. The moduli are Voigt's averages, an upper bound. Neighbours are counted within 0.4 Å of the sum of their covalent radii but not across four-membered rings, and their means are over the atoms. The mean bond length averages each kind of bond's median. The formation energy is from the elements' crystals and molecules, whose runs had their own cutoff and k-meshes, with no correction. The electrons' responses are plain r²SCAN's. The spectrum is of independent electrons on a finer mesh, with the empty bands raised by HSE06's shift. Tauc's line is fitted where α is 100,000 to 400,000 per cm. The index is at 1550 nm, from that spectrum alone. The index leaves out the defects' absorption, below the Tauc gap or under 0.25 eV in r²SCAN. A nearly gapless cell's index can be a fifth from the others'.", "check_against_measurements": {"summary": "Against measurements on chalcogenide films and glasses, this method's mean error, and its root-mean-square error in a change, were: density 3% low and 4% (32 cases, and 1 with no value); Young's modulus 14% low and 20% (32 cases); index 7% high and 11% (18 cases); dielectric constant κ 4% high and 24% (8 cases, and 2 with no value); Tauc gap 22% low and 29% (27 cases). Over amorphous materials of all sorts, they were 1% high and 2% for 50 bond lengths, and 1% high and 13% for 53 coordination numbers. Between like materials the Tauc gap did no better than predicting no change. There were too few cases to judge dielectric constant κ. No formation energy or thermal conductivity was compared.", "properties": {"density": {"bar": "met", "least_change_taken_as_resolved": "10%"}, "Young's modulus": {"bar": "missed, with an error in a change of 20%, against a bar of 13% and 44% for predicting no change", "least_change_taken_as_resolved": "22%"}, "refractive index": {"bar": "missed, with an error in a change of 11%, against a bar of 3.5% and 22% for predicting no change", "least_change_taken_as_resolved": "13%"}, "mean bond length": {"bar": "missed, with an error in a change of 2.7% among films, against a bar of 2% and 22% for predicting no change", "least_change_taken_as_resolved": "4%"}, "mean coordination number": {"bar": "missed, with an error in a change of 13% (15% among films), against a bar of 10% and 69% for predicting no change", "least_change_taken_as_resolved": "17%"}}, "failed": {"Tauc gap, between like materials": "an error in a change of 29%, against a bar of 9% and 24% for predicting no change"}}, "atoms_in_the_cell": {"Ge": 30, "S": 18, "Se": 52}, "density_g_per_cm3": 3.8, "youngs_modulus_gpa": 15.852, "mean_coordination": 2.6, "mean_bond_length_angstrom": 2.341, "formation_energy_ev_per_atom": -0.189, "static_dielectric_constant": 7.736, "refractive_index": 2.401, "tauc_gap_ev": 1.79, "bulk_modulus_gpa": 13.157, "shear_modulus_gpa": 6.101, "electronic_dielectric_constant": 5.725, "hse06_gap_between_levels_at_gamma_ev": 1.45, "failures": [], "structure_from_the_learned_potential": {"cubic_cell_side_angstrom": 14.265, "positions_angstrom": {"Ge": [[11.271, 10.903, 8.067], [3.156, 6.489, 0.68], [5.273, 3.893, 13.224], [3.746, 7.208, 7.748], [0.275, 14.162, 11.976], [5.733, 10.206, 8.964], [11.079, 4.363, 8.919], [0.381, 8.035, 2.848], [13.952, 4.738, 9.519], [10.154, 7.316, 2.166], [5.839, 13.553, 3.137], [1.196, 6.879, 5.53], [10.943, 4.071, 1.197], [2.018, 3.059, 11.616], [2.607, 11.867, 10.177], [8.814, 11.326, 10.675], [8.462, 5.887, 13.487], [12.02, 13.157, 5.402], [12.21, 1.676, 3.437], [1.906, 11.022, 13.484], [8.733, 0.46, 11.545], [8.991, 9.381, 13.697], [6.565, 0.609, 0.195], [8.462, 2.972, 8.963], [5.42, 5.745, 5.555], [8.145, 7.735, 4.993], [4.984, 0.378, 5.857], [3.207, 3.593, 5.806], [6.598, 8.141, 1.637], [0.008, 10.939, 8.253]], "S": [[8.129, 6.341, 1.506], [6.689, 10.661, 10.943], [4.828, 7.864, 5.904], [9.527, 7.567, 12.487], [2.877, 10.992, 1.218], [7.877, 2.488, 11.033], [8.365, 0.178, 1.491], [7.535, 5.589, 5.042], [6.832, 2.807, 0.115], [11.157, 13.96, 3.488], [1.563, 7.599, 7.635], [1.256, 10.133, 9.905], [9.517, 3.568, 2.84], [12.153, 4.659, 10.84], [10.247, 7.32, 4.359], [2.968, 1.43, 6.121], [6.373, 5.815, 12.678], [11.82, 6.149, 1.332]], "Se": [[8.916, 5.313, 8.892], [5.953, 0.374, 8.018], [6.762, 2.553, 7.388], [0.919, 6.2, 1.428], [4.532, 4.261, 3.995], [10.732, 0.55, 12.938], [12.676, 2.462, 1.229], [12.481, 1.043, 11.37], [3.741, 11.776, 12.216], [13.312, 7.139, 4.621], [4.465, 4.853, 7.685], [1.436, 13.888, 9.856], [12.832, 9.184, 7.597], [12.796, 5.045, 7.456], [9.12, 13.413, 9.598], [6.548, 1.209, 4.313], [8.42, 8.52, 7.195], [0.974, 2.715, 9.466], [10.276, 9.528, 1.424], [1.087, 4.484, 5.415], [9.84, 3.967, 13.36], [7.112, 9.365, 3.612], [4.543, 7.415, 2.402], [1.204, 6.298, 10.43], [10.038, 9.639, 9.639], [10.558, 2.099, 8.395], [12.681, 12.524, 9.037], [1.631, 1.382, 13.266], [10.111, 12.018, 6.293], [10.972, 3.421, 4.501], [13.658, 11.467, 4.93], [13.76, 9.999, 1.813], [1.3, 8.775, 12.93], [14.26, 1.284, 4.524], [3.437, 7.839, 12.989], [3.57, 4.144, 0.576], [1.158, 11.485, 2.563], [6.623, 9.447, 13.985], [2.26, 8.511, 4.188], [0.995, 5.049, 12.425], [1.186, 11.836, 6.381], [4.578, 14.146, 1.211], [6.746, 13.741, 12.426], [4.798, 8.104, 9.655], [4.379, 3.169, 11.138], [7.79, 12.456, 2.307], [13.184, 0.647, 6.524], [9.766, 11.419, 12.854], [7.172, 10.507, 7.095], [4.16, 11.897, 8.352], [14.098, 12.201, 13.248], [4.478, 12.557, 4.812]]}}, "structure_relaxed_by_dft": {"cubic_cell_side_angstrom": 14.42, "positions_angstrom": {"Ge": [[11.443, 11.068, 8.109], [3.165, 6.658, 0.648], [5.375, 3.969, 13.355], [3.695, 6.985, 8.291], [0.306, 14.306, 12.059], [5.794, 10.52, 9.101], [11.319, 4.306, 9.014], [0.403, 8.011, 2.935], [14.185, 4.741, 9.638], [10.088, 7.415, 2.322], [6.112, 13.743, 3.23], [1.125, 6.757, 5.659], [10.991, 4.219, 1.329], [2.118, 3.083, 11.744], [2.679, 12.062, 10.191], [8.988, 11.499, 10.825], [8.527, 5.989, 13.729], [12.186, 13.297, 5.421], [12.276, 1.749, 3.519], [1.959, 11.196, 13.53], [8.953, 0.439, 11.708], [9.052, 9.505, 13.928], [6.736, 0.664, 0.218], [8.719, 2.854, 9.055], [5.183, 5.668, 5.711], [7.973, 7.727, 5.155], [5.108, 0.45, 5.844], [3.094, 3.422, 5.453], [6.554, 8.266, 1.686], [0.065, 11.09, 8.255]], "S": [[8.103, 6.424, 1.574], [6.86, 10.957, 11.076], [4.731, 7.74, 6.296], [9.626, 7.668, 12.757], [2.898, 11.084, 1.133], [8.173, 2.481, 11.183], [8.568, 0.297, 1.509], [7.381, 5.579, 5.237], [6.876, 2.888, 0.197], [11.244, 14.166, 3.553], [1.371, 7.491, 7.725], [1.392, 10.279, 9.847], [9.585, 3.671, 2.982], [12.376, 4.599, 10.96], [10.124, 7.322, 4.513], [2.993, 1.188, 5.481], [6.517, 5.858, 12.758], [11.809, 6.325, 1.46]], "Se": [[9.142, 5.215, 8.963], [5.757, 0.732, 8.135], [6.883, 2.767, 7.612], [0.935, 6.286, 1.356], [4.451, 4.448, 3.82], [10.947, 0.535, 13.125], [12.707, 2.587, 1.311], [12.676, 1.136, 11.607], [3.777, 12.005, 12.272], [13.415, 7.102, 4.622], [4.083, 4.306, 7.414], [1.415, 14.046, 9.921], [13.01, 9.346, 7.631], [13.04, 4.983, 7.555], [9.369, 13.585, 9.75], [6.785, 1.284, 4.398], [8.396, 8.661, 7.303], [1.069, 2.719, 9.611], [10.224, 9.639, 1.579], [0.956, 4.393, 5.155], [9.922, 4.078, 13.63], [7.078, 9.411, 3.716], [4.448, 7.641, 2.444], [1.215, 6.343, 10.551], [10.168, 9.834, 9.679], [10.84, 2.027, 8.476], [12.885, 12.671, 9.086], [1.679, 1.366, 13.346], [10.263, 12.227, 6.363], [11.037, 3.472, 4.628], [13.798, 11.566, 4.918], [13.949, 9.946, 1.813], [1.371, 8.946, 12.932], [14.37, 1.292, 4.503], [3.484, 7.977, 13.077], [3.627, 4.314, 0.481], [1.163, 11.493, 2.468], [6.68, 9.576, 14.167], [2.244, 8.435, 4.344], [1.075, 5.076, 12.548], [1.185, 11.981, 6.336], [4.806, 14.251, 1.284], [6.947, 13.91, 12.627], [4.736, 8.637, 9.869], [4.507, 3.147, 11.307], [8.064, 12.715, 2.306], [13.39, 0.613, 6.538], [9.96, 11.47, 13.034], [7.225, 10.679, 7.184], [4.297, 12.32, 8.464], [14.29, 12.355, 13.348], [4.855, 12.656, 4.926]]}}, "run_times": ["melt and quench on a learned NEP in LAMMPS, and an anneal on PET-MAD-S 1.6, 6 runs (100 atoms): 994 to 1,349 s each on 4 vCPUs (AMD EPYC).", "r²SCAN+rVV10 relaxation in VASP, 6 runs (100 atoms): 357 to 2,075 s each on 16 vCPUs (AMD EPYC).", "r²SCAN response to a field in VASP, 4 runs (100 atoms): 1,412 to 3,936 s each on 16 vCPUs (AMD EPYC, Intel Xeon).", "r²SCAN+rVV10 force constants in VASP, 4 runs (100 atoms): 561 to 956 s each on 16 vCPUs (AMD EPYC, Intel Xeon).", "r²SCAN+rVV10 elastic constants in VASP, 6 runs (100 atoms): 943 to 1,672 s each on 16 vCPUs (AMD EPYC).", "HSE06 levels in VASP, 4 runs (100 atoms): 237 to 318 s each on 16 vCPUs (AMD EPYC).", "r²SCAN optical spectrum in VASP, 4 runs (100 atoms): 472 to 856 s each on 16 vCPUs (AMD EPYC, Intel Xeon)."]}